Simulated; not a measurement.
{"formula": "K2CrPN4", "space_group": "I-4", "property": "electric field gradients and quadrupole couplings", "method": {"name": "r²SCAN", "program": "dft", "known_error": "In our tests on 74 crystals, none a known magnet or with a U, 83 quadrupole couplings lay typically 10% from the measured ones, but small ones can be far off, and in four salts with nearly degenerate d orbitals Fe's Mössbauer splittings were mostly 1.6 to 3 times too large."}, "notes": ["The gradients are for atoms at rest. Vzz is the tensor's principal value of largest size. A coupling is the size of eQVzz/h, for the isotope's tabulated quadrupole moment Q (Stone, IAEA, INDC(NDS)-0833, 2021). A site's number counts its element's sites in the structure's order.", "The gradients are those of the magnetic state, whose order, uneven filling of the orbitals or slight distortion can give a site a gradient or an asymmetry that the structure's symmetry forbids. Where it makes a site's atoms differ, the largest is given. An NQR line leaves out the hyperfine field of that order, which would split it.", "The remaining notes are on the crystal's structure and ground state.", "r²SCAN can give a metal moments that are too large, or that the real one lacks, and can choose the wrong order."], "caution": "The crystal's structure or ground state is in some doubt; see the notes after the results.", "values": {"sites": {"K1": {"Vzz_1e21_V_per_m2": 0.84, "asymmetry": 0.0, "isotope": "39K", "quadrupole_coupling_size_MHz": 1.23, "highest_NQR_line_MHz": 0.615}, "K2": {"Vzz_1e21_V_per_m2": 0.92, "asymmetry": 0.0, "isotope": "39K", "quadrupole_coupling_size_MHz": 1.34, "highest_NQR_line_MHz": 0.672}, "Cr": {"Vzz_1e21_V_per_m2": 2.17, "asymmetry": 0.0, "isotope": "53Cr", "quadrupole_coupling_size_MHz": 7.88, "highest_NQR_line_MHz": 3.94}, "P": {"Vzz_1e21_V_per_m2": 0.13, "asymmetry": 0.0}, "N": {"Vzz_1e21_V_per_m2": 2.33, "asymmetry": 0.38, "Vzz_axis": "towards a neighbouring P", "isotope": "14N", "quadrupole_coupling_size_MHz": 1.15, "highest_NQR_line_MHz": 0.971}}}, "structure": {"cell": {"a": 5.435, "c": 7.714}, "sites": [["K", "2a", 0, 0, 0], ["K", "2c", 0, 0.5, 0.25], ["Cr", "2b", 0, 0, 0.5], ["P", "2d", 0, 0.5, 0.75], ["N", "8g", 0.0627, 0.2609, 0.6307]], "relaxed_in": "r²SCAN", "starting_structure": "a calculated one from the Open Quantum Materials Database"}, "ground_state": {"method": "r²SCAN", "program": "dft", "energy_above_hull_meV_per_atom": 31, "magnetic_order": "ferromagnetic"}, "notes_on_the_results": {"notes": ["By Löwdin's projections, N's p orbital along the axis of Vzz holds 1.34 electrons, and the two across it 1.53 each on average. These counts move charge from anions to cations, so they compare only between sites with like neighbours, and to about 0.03 electron. In our tests an imbalance of under 0.2 electron followed the gradient poorly.", "At K1, K2, Cr and P, a coarser mesh of k-points may change the gradient by up to a quarter, or by 0.04 × 10²¹ V/m² where it is small.", "The remaining notes are on the crystal's structure and ground state.", "The Cr ions lie on a symmetry axis and, by a rough count from the net moment, may have their d level partly filled, and no run started from a Jahn–Teller distortion that alternates from ion to ion. So r²SCAN could have missed a gap that needs such a distortion, or an order of the orbitals or charges.", "The ground state's bands, in r²SCAN, touch or overlap only slightly, and that functional can close a real gap."]}, "run_times": {"this_property": ["r²SCAN single point with electric field gradients, 2 runs (8 atoms, spin-polarised): 54 s (12×12×12 k-mesh) and 2.5 min (15×15×15 k-mesh) on 16 vCPUs (Intel Xeon).", "r²SCAN single point (8 atoms, 9×9×9 k-mesh, spin-polarised): 20 s on 16 vCPUs (AMD EPYC).", "Together these used 60 vCPU-minutes."]}}